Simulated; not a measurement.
{"formula": "ScOF", "space_group": "P2_1/c", "property": "quasiparticle band gap", "method": {"name": "G₀W₀ from r²SCAN, without phonons or spin–orbit coupling", "program": "dft", "known_error": "In our tests on 11 crystals to which it gave over 7 eV, G₀W₀ from r²SCAN missed the measured band gap by 0.45 eV on average and by up to 0.9, and was too wide in all five oxides and too narrow in three of four fluorides."}, "notes": ["Excitons absorb light below this gap: by some tens of meV in a covalent semiconductor, by up to several tenths of an eV in an oxide, and by 1 to 4 eV where molecular ions or separate groups, such as NO₂⁻ or VO₄³⁻, hold them.", "The DFT code gives the quasiparticle levels, and our own scripts extrapolate them in plane waves and k-points and interpolate them onto a denser mesh of k-points.", "Coordinates of k are in the reciprocal axes of the conventional cell."], "structure": {"cell": {"a": 5.267, "b": 4.924, "c": 5.694, "beta": 91.53}, "sites": [["Sc", "4e", 0.2168, 0.0095, 0.3249], ["O", "4e", 0.0784, 0.2278, 0.5948], ["F", "4e", 0.4266, 0.7225, 0.1176]], "relaxed_in": "r²SCAN", "starting_structure": "a calculated one from the Materials Project"}, "values": {"band_gap_eV": 7.78, "gap_type": "indirect, but nearly direct", "valence_top_at": "near k = (0, 0.31, 0)", "conduction_bottom_at": "zone-boundary point k = (0.5, 0, 0)", "least_direct_gap_eV": 7.83, "least_direct_gap_at": "near k = (0.4, 0.19, −0.07)", "numerical_error_eV": 0.07, "quasiparticle_weight_at_valence_top": 0.76, "quasiparticle_weight_at_conduction_bottom": 0.79, "gap_between_the_same_states_in_r²SCAN_eV": 5.22, "gap_between_the_same_states_with_bare_exchange_eV": 17.6}, "ground_state": {"method": "r²SCAN", "program": "dft", "energy_above_hull_meV_per_atom": 70, "band_gap_eV": 5.2, "magnetic_order": "none"}, "notes_on_the_results": {"notes": ["Other k-points, in another valley or along a flat band, lie so near an edge in energy that whether the gap is direct is too close to tell. Taken at face value, the valence band is 0.01 eV lower at a point near k = (0.25, 0.25, 0) than at a point near k = (0, 0.31, 0), and the conduction band is about as high at a point near k = (0.4, 0.19, −0.07) as at the zone-boundary point k = (0.5, 0, 0).", "On 32 k-points, with the screening and the empty bands cut off at 100 eV, G₀W₀'s gap is an unconverged 7.63 eV. Extrapolating the mesh, from 16 and 32 points, changes that by −0.01 eV. Extrapolating the basis, by runs with harder PAW files and cutoffs of up to 260 eV on a coarser mesh, and by a remainder that is fitted to higher cutoffs in small cells, changes it by +0.17 eV. An edge lies between the mesh's points, where the correction is interpolated. The numerical error is about ±0.07 eV, mostly from the basis.", "Leaving out phonons usually makes so wide a gap wider than the real one, but G₀W₀ itself can fall short here, and the two errors then partly cancel: against measured gaps with the phonons' narrowing removed, G₀W₀ from r²SCAN was 0.3 eV too narrow in MgO and 0.9 in LiF.", "The remaining notes are on the crystal's structure and ground state.", "The crystal lies 70 meV per atom above another structure of this formula, one from the Materials Project in space group P2_1/c too but with its atoms arranged differently."]}, "run_times": {"this_property": ["G₀W₀@r²SCAN quasiparticle energies with their ground state, 6 runs (12 atoms): from 9 s (4 k-points, 383 bands, 100 eV screening cutoff) to 71 s (4 k-points, 1,453 bands, 260 eV screening cutoff) on 4 vCPUs (AMD EPYC), summing to 3.4 min.", "r²SCAN single point with band energies (12 atoms, 72 k-points, bands at 9 k-points): 7 s on 4 vCPUs (AMD EPYC).", "Together these used 14 vCPU-minutes."]}}